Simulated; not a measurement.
{"formula": "TiRuGe", "space_group": "Ima2", "property": "Bader charges", "method": {"name": "r²SCAN, with Bader's analysis of the density", "program": "our DFT code", "known_error": "In our tests on over 100 crystals, our DFT code's and VASP's mean charges of an element differed by 0.01 e in the median, and by about 0.3 e at most, in perchlorates, where our DFT code's match a calculation with all the electrons."}, "notes": ["Sites are numbered by element in the order of the structure's list, and are given only where an element's atoms differ by 0.05 e or more.", "A Bader charge is not an oxidation state: in a salt it's usually smaller, and in an alloy it also counts how the atoms share the space.", "Our own script averages the atoms' charges, and gives any maximum of the density on a bond between two like atoms of a non-metal or metalloid to those atoms.", "Electrons between the atoms, as in an electride, count as an atom's unless the density has a maximum there."], "caution": "The crystal's structure or ground state is in some doubt; see the notes after the results.", "values": {"mean_charges_e": {"Ti": 1.45, "Ru": -0.8, "Ge": -0.65}, "charges_of_unlike_sites_e": {"Ti1": 1.44, "Ti2": 1.42, "Ti3": 1.47, "Ge1": -0.22, "Ge2": -0.87}, "mean_basin_volumes_Å3": {"Ti": 10.1, "Ru": 18.0, "Ge": 16.4}}, "structure": {"cell": {"a": 7.189, "b": 11.316, "c": 6.558}, "sites": [["Ti", "4b", 0.25, 0.0015, 0], ["Ti", "4b", 0.25, 0.2275, 0.3481], ["Ti", "4b", 0.25, 0.6942, 0.8838], ["Ru", "4a", 0, 0, 0.3311], ["Ru", "8c", 0.04, 0.6259, 0.208], ["Ge", "4b", 0.25, 0.0363, 0.5901], ["Ge", "8c", 0.0059, 0.6673, 0.5802]], "relaxed_in": "r²SCAN", "starting_structure": "a calculated one from the Materials Project"}, "ground_state": {"method": "r²SCAN", "program": "our DFT code", "energy_above_hull_meV_per_atom": 7, "magnetic_order": "none"}, "notes_on_the_results": {"notes": ["The remaining notes are on the crystal's structure and ground state.", "Learned potentials relaxed some other structures of this formula and put them higher, and DFT didn't calculate them, so one may still be lower."]}, "run_times": {"this_property": ["Our DFT code, r²SCAN single point with Bader charges (18 atoms, 384 k-points): 23 s on 16 vCPUs (AMD EPYC)."]}}